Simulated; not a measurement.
{"formula": "Sr2NiSi3", "space_group": "Pmm2", "property": "orbital make-up of the electronic states", "method": {"name": "r²SCAN, with Löwdin's projections of the states", "program": "our DFT code", "known_error": "In our tests on 61 crystals, our DFT code and VASP agreed within 0.05 eV on a centre and 1 point on a share nine times in ten, but another choice of orbitals often changes a share by 10 to 60% of itself, and typically moves a centre by 0.1 eV, or by 0.3 for an early metal's d and 0.7 for a metal's p."}, "notes": ["Our DFT code projects the states on free atoms' orbitals, made orthogonal by Löwdin's method, and our own script averages over energy, so counts and shares are approximate.", "A shell's centre is the mean energy of the middle 80% of its filled states, over all its element's atoms, and its marks are the means around their 10% and 90% points. Its count includes its share of the bonds, so a formally empty shell has one too.", "Energies are from the Fermi level, and states are counted down to −12 eV, or −17 for Si 3p. A shell may have gaps between its marks, so its centre is a mean and needn't be a level. Weight in a distant band can pull a mark far out, and the centre too.", "Densities of states are of both spins, and are converged to about 5%, except beside narrow peaks and in dips. Those at the Fermi level are averaged over about 0.1 eV, so beside a steep edge they take in its tail.", "The rest of the states lies in shells that aren't named, such as most elements' outer s, or in no orbital, as between the atoms. Most metals' empty p shells aren't projected on, so their neighbours' counts and shares take in part of that weight.", "The empty d shell of Sr is projected on for the shares, and not for the counts.", "The d shell of Sr is wide enough to take in part of the neighbours' states, so its weight at the Fermi level can be too high."], "structure": {"cell": {"a": 3.946, "b": 4.718, "c": 7.142}, "sites": [["Sr", "1a", 0, 0, 0], ["Sr", "1c", 0.5, 0, 0.4905], ["Ni", "1b", 0, 0.5, 0.3282], ["Si", "1b", 0, 0.5, 0.6458], ["Si", "1d", 0.5, 0.5, 0.1742], ["Si", "1d", 0.5, 0.5, 0.8378]], "relaxed_in": "r²SCAN", "starting_structure": "a calculated one from the Alexandria database"}, "values": {"filled_shells": {"Ni 3d": {"electrons_per_atom": 9.0, "centre_eV": -1.83, "lower_mark_eV": -3.0, "upper_mark_eV": -0.9}, "Si 3p": {"electrons_per_atom": 3.4, "centre_eV": -2.93, "lower_mark_eV": -6.6, "upper_mark_eV": -0.8}}, "states_at_the_fermi_level_per_eV_per_atom": 0.35, "mean_states_per_eV_per_atom_in_ranges_from_the_fermi_level": {"−1.5 to 0 eV": 0.59, "−0.3 to 0 eV": 0.4, "0 to 0.3 eV": 0.35, "0 to 1.5 eV": 0.4}, "shares_at_the_fermi_level_percent": {"Si 3p": 38, "Sr 4d": 29, "Ni 3d": 24, "the rest": 9}, "states_at_the_fermi_level_per_eV_per_atom_of_its_element": {"Sr 4d": 0.3, "Ni 3d": 0.51, "Si 3p": 0.27}}, "ground_state": {"method": "r²SCAN", "program": "our DFT code", "energy_above_hull_meV_per_atom": 23, "magnetic_order": "none"}, "notes_on_the_results": {"notes": ["Within 1.5 eV of the Fermi level the density of states, per eV and atom and averaged over about 0.1 eV, is highest (1.70) at the lower end of that range. Within 1.5 eV of the Fermi level it is lowest (0.34) at +0.15 eV.", "The remaining notes are on the crystal's structure and ground state.", "Another structure of this formula, one from Alexandria in space group Fmmm, lies 19 meV per atom below the crystal."]}, "run_times": {"this_property": ["Our DFT code, r²SCAN single point with density of states, 2 runs (6 atoms, 360 k-points, 2,142-point k-mesh for the density of states): 14 to 16 s each on 16 vCPUs (AMD EPYC).", "Of these, the runs added for the analysis of the shells (methods run: r²SCAN) used 4.3 vCPU-minutes.", "Of these, the runs added for the analysis of the Fermi level (methods run: r²SCAN) used 3.7 vCPU-minutes.", "A calculation may also rest on runs that weren't added for it."]}}